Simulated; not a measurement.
{"fragment": "H2", "formula": "H2", "covered_by": "Cl*, 12 in the cell, or 8.6 a nm²", "face": "Al₃Ta(110)", "about": "Part of a network of reactions for the thermal atomic layer deposition of Al3Ta on itself. The slab was cut from the crystal at rev-vdW-DF2's lattice (a = 3.846, c = 8.550 Å), and is 8.1 Å thick, with its lowest 57% of atoms held and Al outermost. In rev-vdW-DF2 it had the lowest surface energy of 23 endings of 9 low-index faces that aren't polar, each in its smallest cell, at chemical potentials midway between those of the film's equilibria with its two neighbouring solids. In rev-vdW-DF2's tests of this slab with Cl, CO and an adatom, a finer k-mesh than the energies' moved an energy of adsorption by up to 0.01 eV (0.7%), a wider cell (where the site was the same) by 0.01 eV (0.6%), and more held layers by 0.04 eV (2.3%), where the percentages are of those energies' mean size.", "method": "Plane-wave PAW DFT in our DFT code. rev-vdW-DF2 made the structures and vibrations, from starts that learned potentials proposed, and r²SCAN+rVV10, optB88-vdW and RPBE are single points on those structures. optB88-vdW is close kin to rev-vdW-DF2, so their agreement shows little. RPBE has no dispersion, so it binds large fragments too weakly, to the slab and to each other. A star marks what is adsorbed. Energies are electronic, with no zero-point energy unless they say so. PET-MAD ran with D3 dispersion. The slab is Al66Ta18, with its lowest 48 atoms held, in a cell of 1.40 nm² by 25 Å, with a dipole correction. Its k-mesh is 2×2 shifted for structures and 3×3 for energies, which are extrapolated from a Gaussian smearing of 0.2 eV. Each energy had a search for lower electronic states. rev-vdW-DF2's also tested for a magnet, and the other methods have spin only where it found one. In a bond or a structure the slab's atoms are marked (s) and the layer's (l), and z is from the slab's highest atom under the layer alone. Atoms count as bonded within 1.22 times the sum of their covalent radii plus 0.1 Å, and hollows of different stacking aren't told apart. Wavenumbers are with the slab held still, so by the reduced mass the stretch of a bond to one of its atoms is too low, by up to about half where that atom is much the lighter. The layer is held still too, so the stretch of a heavy atom's bond to one of its light atoms can be several times too low. The layer's copies are spectators, and whatever the equation names is added to them. Every structure has that same count, which stay whole on the slab but are arranged anew, and its energy is taken against the layer alone, as its own search arranged it, which needn't be the lowest way. What is added can squeeze the spectators into the rest of a small cell, which can cost more than on a wide face at this coverage. Only a metal atom that is added, bare or in a complex, may bond to spectators, and not if one of its ligands is their like. Any other bond to one counts as another species, and so as another step. Whether such a layer would form, or last at a process's temperature, isn't tested here.", "the_layer_alone_in_rev-vdW-DF2": {"copies_by_their_bonds": {"Cl to 2 Al": 7, "Cl to 2 Al and 1 Ta": 3, "Cl to 1 Al": 2}, "it_rebuilds_the_face": "It moves atoms of the slab by up to about 1.6 Å."}, "known_errors": ["Against 9 binding energies of H, O and small molecules on Ru, Rh and Ir, derived from measurements, the mean absolute error was 0.33 eV (29% of the mean size) in rev-vdW-DF2, 0.49 (43%) in r²SCAN+rVV10, 0.33 (29%) in optB88-vdW and 0.29 (25%) in RPBE. In rev-vdW-DF2, all of them were too strong. RPBE's error is mostly that of NH₃ and two alkanes, which it binds too weakly or not at all. In rev-vdW-DF2, 7 differences between them of over 0.2 eV (0.61 on average) were 25% off, and 100% had the right sign. So rev-vdW-DF2 missed our pass mark (0.2 eV and 25%, with differences under 50% off and 85% right in sign). Trends between faces are barely tested. No measured case had a halogen, a precursor or a large ligand, or was on Mo or a compound.", "That check is of clean faces. Among spectators only two values were checked, water's binding among O on Ru and CO's barrier to burning among O on Rh (with 0.44 of a layer, against the measured 0.5), and the mean absolute error was 0.18 eV (20% of the mean size) in rev-vdW-DF2, 0.33 (37%) in r²SCAN+rVV10, 0.18 (21%) in optB88-vdW and 0.27 (30%) in RPBE. These are too few for a pass.", "A lower arrangement may exist. A fragment that is no step's reactant has seldom had such a start.", "Of 161 random states and tops on covered faces, a search twice as long from another seed found one lower by over 0.1 eV for 29 (18%), by 1.12 eV at most, and only a higher one for 25. It found one for 1 of the 2 that had none.", "In 14 random cases with no spin in the narrower cells, VASP's r²SCAN+rVV10 gave the saddles' heights over their two ends within 0.008 eV of this program's on average (1.0% of their mean size), and 0.04 eV at worst."], "search": "The learned potential PET-MAD relaxed 112 starts, and then 64 changes to the lowest. The starts brought the free molecule down onto the layer or into a hole in it, or took its poses from the clean face, so a lower form may lie behind a barrier. Some were set aside, as it left the surface (2 starts). Another learned potential relaxed the lowest again. DFT relaxed 5 of the proposed structures.", "reaction": "H2(g) → H2*", "its_energy_eV": {"covered": {"rev-vdW-DF2": -0.07, "r²SCAN+rVV10": -0.05, "optB88-vdW": -0.09, "RPBE": 0.01, "range": "0.10 eV, of values near zero (0.04 eV without RPBE)", "signs": "too near zero to tell"}, "clean": {"rev-vdW-DF2": -0.06, "r²SCAN+rVV10": -0.05, "optB88-vdW": -0.07, "RPBE": 0.01}}, "rise_from_the_clean_face_eV": {"rev-vdW-DF2": -0.01, "r²SCAN+rVV10": 0.0, "optB88-vdW": -0.02, "RPBE": 0.0, "range": "0.02 eV, of values near zero (0.02 eV without RPBE)", "signs": "too near zero to tell"}, "in_rev-vdW-DF2": {"bonded": "it lies clear of the slab", "bonded_on_the_clean_face": "no bond to the slab", "bonds_to_the_slab_Å": "none, and the nearest contact is 4.46 Å", "own_bonds_Å": {"H1–H2": 0.75}, "bader_charge_e": -0.0, "bader_charges_e": {"H1": -0.01, "H2": 0.01}, "work_function_eV": {"the_layer_alone": 5.16, "with_it": 5.16}, "wavenumbers_cm-1": "51 106 114 132 167 4281", "to_the_nearest_spectators_Å": ["H2–Cl(l) 3.27", "H2–Cl(l) 3.32", "H1–Cl(l) 3.76"], "structure_Å": "H1 0.00 0.00 3.30; H2 0.19 -0.60 2.89; Cl(l) 0.45 -3.25 0.98; Cl(l) 0.14 0.61 -0.20; Cl(l) -2.86 1.25 1.20"}, "notes_on_the_results": {"doubts": ["H2*, with the layer, moves an atom of the slab by about 1.56 Å, so it doesn't simply lie on the face as that was cut."]}, "run_times": ["a search for a fragment's layers with the learned potential PET-MAD (108 atoms): 2,797 s on 16 vCPUs (AMD EPYC).", "anneals by molecular dynamics, and relaxations with a learned potential, and not DFT (96 atoms): 98 s on one shared H100.", "relaxations with a learned potential, and not DFT, 2 runs (96 to 98 atoms): 2 to 3 s each on one shared H100.", "rev-vdW-DF2 relaxation of a slab in our DFT code, 9 runs (96 to 98 atoms): 122 to 314 s each on 16 vCPUs (AMD EPYC, Intel Xeon).", "rev-vdW-DF2 single point on a slab in our DFT code, with a search for lower electronic states, 3 runs (96 to 98 atoms): 73 to 353 s each on 16 vCPUs (AMD EPYC, Intel Xeon).", "a search for a fragment's poses with the learned potential PET-MAD (86 atoms): 102 s on 16 vCPUs (AMD EPYC).", "a search for a fragment's poses among spectators with the learned potential PET-MAD (98 atoms): 744 s on 16 vCPUs (Intel Xeon).", "r²SCAN+rVV10 single point on a slab in our DFT code, with a search for lower electronic states, 2 runs (96 to 98 atoms): 179 to 197 s each on 16 vCPUs (AMD EPYC).", "optB88-vdW single point on a slab in our DFT code, with a search for lower electronic states, 2 runs (96 to 98 atoms): 52 to 90 s each on 16 vCPUs (AMD EPYC).", "RPBE single point on a slab in our DFT code, with a search for lower electronic states, 2 runs (96 to 98 atoms): 38 to 45 s each on 16 vCPUs (AMD EPYC).", "rev-vdW-DF2 force constants of an adsorbate by finite differences in our DFT code (98 atoms): 344 s on 16 vCPUs (Intel Xeon)."]}